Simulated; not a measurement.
{"formula": "VWNiIr", "space_group": "Pmmm", "property": "plasma frequency and Fermi velocity", "method": {"name": "r²SCAN", "program": "The DFT code and BoltzTraP2 26.3.1", "known_error": "In our tests on 28 metals, its plasma frequencies missed the measured ones by 13% in the median and were mostly too high, most of all in the magnets Fe and FeSn, at 1.7 and 2.6 times the measured."}, "notes": ["BoltzTraP2 interpolated the bands from 595 irreducible k-points. The sums over the Fermi surface are at 300 K, without spin–orbit coupling. The plasma frequency is Drude's, unscreened. All electrons are taken to have one mean free path λ, which isn't calculated. Correlations that make electrons heavier are left out."], "values": {"plasma_frequency_eV": 5.6, "rms_fermi_velocity_1e5_m_per_s": 5.41, "resistivity_times_mean_free_path_1e-16_ohm_m2": 9.17, "lowest_plasma_frequency_eV": 5.45, "highest_plasma_frequency_eV": 5.8, "resistivity_times_mean_free_path_along_best_axis_1e-16_ohm_m2": 8.46, "resistivity_times_mean_free_path_along_worst_axis_1e-16_ohm_m2": 9.92}, "structure": {"cell": {"a": 3.676, "b": 3.77, "c": 3.839}, "sites": [["V", "1a", 0, 0, 0], ["W", "1f", 0.5, 0.5, 0], ["Ni", "1g", 0, 0.5, 0.5], ["Ir", "1d", 0.5, 0, 0.5]], "relaxed_in": "r²SCAN", "starting_structure": "a calculated one from the Alexandria database"}, "ground_state": {"method": "r²SCAN", "program": "dft", "energy_above_hull_meV_per_atom": 57, "magnetic_order": "none"}, "notes_on_the_results": {"notes": ["The plasma frequency is 5.80 eV along b, 5.54 along a and 5.45 along c, with a root mean square of 5.60. On their own k-mesh, these sums have 0.54 states per eV and atom at the Fermi level.", "The resistivity times λ is 8.46 × 10⁻¹⁶ Ω m² along b, 9.24 along a and 9.92 along c, with a harmonic mean of 9.17."]}, "run_times": {"this_property": ["r²SCAN single point with band energies, 3 runs (4 atoms, 810 k-points): from 10 s (bands at 225 k-points) to 14 s (bands at 595 k-points) on 4 vCPUs (AMD EPYC), summing to 36 s.", "BoltzTraP2, band interpolation and Boltzmann transport, 2 runs (4 atoms, 6 bands): 10 s (225 irreducible k-points) and 11 s (595 irreducible k-points) on 4 vCPUs (Intel Xeon).", "Together these used 3.8 vCPU-minutes."]}}